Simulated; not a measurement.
{"formula": "GdFeO3", "space_group": "Pnma", "property": "altermagnetism and spin splitting", "method": {"name": "r²SCAN+U (U = 2.5 eV on Fe)", "program": "dft", "known_error": "Its classing of a given order agreed with a second analysis for all 137 antiferromagnets in our tests, and r²SCAN overstated the largest splitting by 40% in the one metal that we set against photoemission (Yang et al., arXiv:2405.12575)."}, "notes": ["These values belong to the calculated collinear order, which may well not be the real one, and another order would have others.", "A mean splitting is over a k-mesh with points where symmetry allows no splitting, which in our tests made it typically 5% too low, and can hide most of a small one.", "The remaining notes are on the crystal's structure and ground state.", "In our tests on oxides, the gap in r²SCAN with a U missed measured ones by 0.5 eV on average, and was about as often too wide as too narrow.", "r²SCAN+U can choose the wrong magnetic order, or give one to a crystal that really has none."], "caution": "The crystal's structure or ground state is in some doubt; see the notes after the results.", "structure": {"cell": {"a": 5.619, "b": 7.684, "c": 5.347}, "sites": [["Gd", "4c", 0.0638, 0.25, 0.4831], ["Fe", "4a", 0, 0, 0], ["O", "4c", 0.4653, 0.25, 0.6039], ["O", "8d", 0.1987, 0.554, 0.6967]], "relaxed_in": "r²SCAN+U (U = 2.5 eV on Fe)", "starting_structure": "a measured one from the Crystallography Open Database"}, "values": {"is_altermagnet": true, "largest_spin_moment_within_a_sphere_μB": 6.85, "wave_type": "d", "mean_splitting_in_the_top_1_eV_of_filled_states_eV": 0.014, "mean_splitting_in_the_bottom_1_eV_of_empty_states_eV": 0.006, "largest_splitting_in_those_filled_states_eV": 0.086, "is_clearly_below_other_sorts_of_order": false, "best_other_order_less_best_altermagnet_meV_per_magnetic_atom": 0.4}, "ground_state": {"method": "r²SCAN+U", "program": "dft", "energy_above_hull_meV_per_atom": 0, "magnetic_order": "antiferromagnetic", "kind_of_order_is_decided_in_this_method": false}, "notes_on_the_results": {"notes": ["In the calculated order, Fe spins are opposed in all of the Fe–Fe pairs at 3.84 Å and in all at 3.88 Å. In the calculated order, Gd spins are opposed in all of the Gd–Gd pairs at 3.76 Å and in all at 3.91 Å. The real crystal's pattern can be another.", "It is an altermagnet, of d-wave type. No translation or inversion takes one spin's atoms to the other's, but a twofold screw rotation does. So the two spins' bands are split, with a sign that changes across two surfaces through Γ. Of the orders that were searched, the best that isn't an altermagnet lies within 0.5 meV per Gd or Fe atom of it, which is too close to rank. An order that alternates from cell to cell is no altermagnet. For each of the 7 distinct ways to double the cell, the one that is most like this order was also run, with no atom moved from this order's own relaxed structure. The lowest of those, which alternates across the (100) planes, lies 33 meV per Gd or Fe atom higher. The energy that is given for the best other order counts the lowest of the doubled cells too.", "The splittings leave out spin–orbit coupling, and are between each band and the same band of the other spin at its k-point. The largest splitting found in the top 1 eV of the filled states is 0.086 eV, between −1.01 and −0.93 eV from the valence top, at a point near k = (0.5, 0.12, 0.25). Bands are paired in order of energy, which understates a splitting where they cross. Here k is in the reciprocal axes of the conventional cell.", "The remaining notes are on the crystal's structure and ground state.", "Learned potentials relaxed some other structures of this formula and put them higher, and DFT didn't calculate them, so one may still be lower.", "The magnetic order is undecided, since the lowest states are too close to rank with confidence."]}, "run_times": {"this_property": ["r²SCAN+U single point, 8 runs (spin-polarised): from 25 s (20 atoms, 128 k-points) to 64 s (40 atoms, 4×4×4 k-mesh) on 16 vCPUs (AMD EPYC), summing to 6.8 min."]}}